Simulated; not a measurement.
{"formula": "K2TeOF4", "space_group": "Cmcm", "property": "relaxed structure and formation energy", "method": {"name": "r²SCAN", "program": "dft", "known_error": "On oxides and halides in our tests, it missed measured formation enthalpies by 0.07 eV per atom and volumes by 1% on average. Its competing phases and elements may have used one too. Put on one zero, their energies agreed within 0.13 meV per atom in nine of ten, but about one magnetic run in fifty ended in another state."}, "notes": ["The values with spin–orbit coupling rest on a further run, with no atom moved. All the others leave it out.", "The hull is built from a list of measured and predicted phases of these elements, in the same method. Most of those were relaxed by a learned potential and then loosely by DFT, which in a few left the potential's cell as it was.", "A label such as K1 counts that element's sites, in the structure's order.", "The formation energy is relative to bcc K, trigonal Te, O₂ molecules and F₂ molecules.", "Our list of phases has no other structure of this formula, so none was compared.", "The gap of a halide in r²SCAN is typically 25 to 35% too narrow, by our tests."], "structure": {"cell": {"a": 6.257, "b": 13.48, "c": 6.638}, "sites": [["K", "4c", 0, 0.0616, 0.25], ["K", "4c", 0, 0.7463, 0.25], ["Te", "4c", 0, 0.3943, 0.25], ["O", "4c", 0, 0.2612, 0.25], ["F", "16h", 0.2401, 0.3892, 0.0346]], "relaxed_in": "r²SCAN", "before_relaxation": {"source": "a calculated one from the Materials Project", "space_group": "Cmcm", "cell": {"a": 6.438, "b": 14.295, "c": 6.721}, "sites": [["K", "4c", 0, 0.073, 0.25], ["K", "4c", 0, 0.7495, 0.25], ["Te", "4c", 0, 0.39, 0.25], ["O", "4c", 0, 0.2628, 0.25], ["F", "16h", 0.2353, 0.3877, 0.0326]]}}, "values": {"formation_energy_eV_per_atom": -2.445, "energy_above_hull_meV_per_atom": 9, "cohesive_energy_eV_per_atom": 3.74, "band_gap_eV": 5.47, "gap_is_direct": false, "least_direct_gap_eV": 5.52, "density_g_per_cm3": 3.53, "volume_Å3_per_atom": 17.5, "magnetic_order": "none", "formation_energy_with_spin_orbit_eV_per_atom": -2.438, "band_gap_with_spin_orbit_eV": 5.41, "least_direct_gap_with_spin_orbit_eV": 5.46, "dimensions_of_bonding": 3, "is_polar": false, "nearest_neighbours_Å": {"Te–O": 1.79, "Te–F": 2.08, "K–F": 2.58}, "neighbours": {"K1": "8 F (4 at 2.58 and 4 at 3.18 Å) and 1 O at 2.69 Å", "K2": "8 F (4 at 2.90 and 4 at 3.03 Å) and 4 O (2 at 3.13 and 2 at 3.32 Å) [distorted KF₈O₄ cuboctahedron]", "Te": "1 O at 1.79 Å and 4 F at 2.08 Å", "O": "1 Te at 1.79 Å and 5 K (1 at 2.69, 2 at 3.13 and 2 at 3.32 Å)", "F": "1 Te at 2.08 Å and 4 K (1 at 2.58 and 3 at 2.90 to 3.18 Å)"}, "shortest_distances_of_other_pairs_Å": {"K–Te": 3.71, "K–K": 3.71}, "lowest_mixture_of_other_formulas": [{"formula": "KTeOF3", "space_group": "P4_2/n", "share_of_atoms": 0.75, "formation_energy_eV_per_atom": -2.296, "structure_is_from": "the Materials Project"}, {"formula": "KF", "space_group": "Fm-3m", "share_of_atoms": 0.25, "formation_energy_eV_per_atom": -2.929, "structure_is_from": "the Materials Project"}], "energy_above_that_mixture_meV_per_atom": 9}, "measured": ["Measured: volume 17.95 Å³/atom (diffraction)."], "notes_on_the_results": {"notes": ["DFT reaches this structure both by itself and after a learned potential has taken the relaxation's first steps. No distortion of lower symmetry was looked for, except any that an order of spins or orbitals brings, so the crystal may be unstable against one.", "The strongest bonds, judged by their lengths, form a three-dimensional network, which would be layers without the K–F bonds of 3.18 Å or more.", "The relaxed crystal is itself among the listed phases, one from the Materials Project, and the Materials Project or the COD lists a sample in its space group.", "No moments survive from a start with parallel spins.", "The band gap is indirect, from a point near k = (0.5, 0, 0) to a point near k = (0, 1, 0.2). The least direct gap lies at a point near k = (0, 1, 0.16). Here k is in the reciprocal axes of the conventional cell."]}, "run_times": {"relaxation_and_ground_state": ["r²SCAN single point, 4 runs (16 atoms): from 11 s (36 k-points) to 20 s (36 k-points, spin-polarised) on 4 vCPUs (AMD EPYC), summing to 63 s.", "r²SCAN relaxation, 2 runs (16 atoms): 15 s (3×3×3 k-mesh, 7 steps) and 20 s (36 k-points, 6 steps) on 4 vCPUs (AMD EPYC).", "r²SCAN single point with band energies (16 atoms, 36 k-points, bands at 64 k-points): 9 s on 16 vCPUs (AMD EPYC).", "r²SCAN single point with band energies (16 atoms, 36 k-points, bands at 26 k-points): 17 s on 4 vCPUs (AMD EPYC).", "r²SCAN+SOC single point with band energies (16 atoms, 36 k-points, bands at 15 k-points): 13 s on 16 vCPUs (AMD EPYC).", "Together these used 14 vCPU-minutes."]}}